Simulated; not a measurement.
{"formula": "Mo2CuGa5", "space_group": "P-4m2", "property": "optical response and colour of a metal", "method": {"name": "r²SCAN", "program": "dft", "known_error": "In our tests on 21 metals, its reflectance near 633 nm missed the measured one by 4 percentage points in the median, but by 19 to 28 in copper, TiN and AuAl₂, and in an earlier test by 38 in VN."}, "notes": ["The spectrum is that of independent particles, without local fields or spin–orbit coupling. The free electrons' damping isn't calculated, but taken as 0.1 eV. The transitions between bands are smeared by 0.1 eV, and their lifetimes, which would smooth peaks and dips, are left out.", "A reflectance is a flat surface's at normal incidence, and the colour is that of its mirror reflection in daylight. They and ε are means over polarisations. The film is free-standing and has that mean ε, and the sunlight is AM1.5G. The sphere is far smaller than the wavelength, and a value for a range is a mean over photon energy."], "caution": "Some of these results are doubtful; see the notes after them.", "structure": {"cell": {"a": 3.659, "c": 8.648}, "sites": [["Mo", "2g", 0, 0.5, 0.2618], ["Cu", "1a", 0, 0, 0], ["Ga", "1b", 0.5, 0.5, 0], ["Ga", "1c", 0.5, 0.5, 0.5], ["Ga", "1d", 0, 0, 0.5], ["Ga", "2g", 0, 0.5, 0.7808]], "relaxed_in": "r²SCAN", "starting_structure": "a calculated one from the Open Quantum Materials Database"}, "values": {"unscreened_plasma_energy_of_free_electrons_eV": null, "polarisation_of_plasmon_and_onset": "none, as they are those of the mean ε", "lowest_plasmon_eV": null, "interband_onset_eV": null, "reflectance_percent": {"450 nm": 49, "550 nm": 50, "633 nm": 49, "650 nm": 49}, "permittivity_at_633_nm": {"ε1": 21, "ε2": 17}, "interband_ε2": {"0.5 eV": 10, "0.75 eV": 13, "1 eV": 13, "1.25 eV": 12, "1.5 eV": 12, "2 eV": 17, "3 eV": 23, "5 eV": 20}, "colour_CIELAB": {"L*": 76, "a*": 0, "b*": 0, "C*": 0}, "sunlight_absorbed_by_an_opaque_piece_percent": 52, "daylight_through_a_10_nm_film_percent": 20, "width_of_hyperbolic_range_eV": 0.0, "absorption_of_a_small_sphere_in_water_um2_per_um3": {"400 to 700 nm": 6.5, "700 to 1350 nm": 2.0}, "mean_interband_ε2_from_800_to_2500_nm": 12}, "ground_state": {"method": "r²SCAN", "program": "dft", "energy_above_hull_meV_per_atom": 4, "magnetic_order": "none"}, "notes_on_the_results": {"notes": ["In this method it is a semimetal, whose few free carriers depend on how the Fermi level is smeared. Their plasma energy comes out about 1.2 eV (0.8 across c and 1.8 along c), which is too rough to count as a value, and the plasmon gets none either.", "Up to 8 eV, the mean ε₂ of the transitions between bands has local peaks of 25 at 3.4 eV and 20 at 4.9 eV. It is already over 1 at 0.3 eV, the lowest energy that is looked at, so no onset is given.", "At 633 nm, depending on the polarisation, it reflects 48% across c and 53% along c, a contrast of 5 points.", "The absorption of a small sphere of it in water has no strong, clear peak between 0.5 and 5 eV, but rises to 25 μm² per μm³ by 5 eV. The sphere's plasmon needs ε₁ near −3.5 and a small ε₂.", "From 4.81 eV to 5.48 eV, ε₁ is negative for one polarisation and positive for another. But to count as hyperbolic it has to be larger in size than ε₂ in both, and no such range is 0.05 eV wide. Within that stretch it comes nearest at 5.21 eV, where ε is −4.8 + 19i across c and 4.8 + 19i along c.", "The remaining notes are on the crystal's structure and ground state.", "The ground state's bands, in r²SCAN, touch or overlap only slightly, and that functional can close a real gap."]}, "run_times": {"this_property": ["r²SCAN single point with independent-particle optics (8 atoms, 576 k-points, 104 bands, k·p interpolation between the k-points): 70 s on 4 vCPUs (AMD EPYC)."]}}